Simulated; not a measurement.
{"formula": "Sr2Pb2CuFeO6", "space_group": "Pnc2", "property": "effective masses", "method": {"name": "r²SCAN+U without spin–orbit coupling or phonons, as the bare bands' conductivity masses, averaged over each edge's carriers at 300 K", "program": "The DFT code and BoltzTraP2 26.3.1", "known_error": "We have no test on magnets, whose masses depend strongly on the functional and the U."}, "notes": ["A carrier's mass is the harmonic mean over directions.", "The distance to the next band is the least at one k-point, among the states within 0.1 eV of the edge.", "Spin–orbit coupling on its heavy atoms can change the masses markedly.", "The moments are held in their order, which a real crystal may have lost at 300 K. Another order, even of nearly the same energy, can halve or double a heavy mass.", "Values are capped at 50 mₑ. A heavier mass is only rough, and the interpolation's noise can make it far too light.", "These masses can depend strongly on the U, and with the same U two codes differed by a quarter in one of our tests. Real carriers in such a crystal may hop as small polarons, which are left out.", "The remaining notes are on the crystal's structure and ground state.", "r²SCAN binds monovalent Cu in oxides too weakly against divalent Cu and the metal, by about 0.1 eV for each Cu atom in our test against measurement. So it makes Cu₂O unstable against CuO and Cu, though the real one is stable.", "In our tests on oxides, the gap in r²SCAN with a U missed measured ones by 0.5 eV on average, and was about as often too wide as too narrow.", "With spin–orbit coupling a gap in r²SCAN+U is usually too narrow, so it needn't be nearer the real one than the gap without.", "r²SCAN+U can choose the wrong magnetic order, or give one to a crystal that really has none."], "caution": "The crystal's structure or ground state is in some doubt; see the notes after the results.", "structure": {"cell": {"a": 12.217, "b": 5.567, "c": 5.482}, "sites": [["Sr", "4c", 0.3577, -0.0005, 0], ["Pb", "4c", 0.1461, 0.0118, 0.4881], ["Cu", "2a", 0, 0, 0.0276], ["Fe", "2b", 0.5, 0, 0.4991], ["O", "4c", 0.1463, 0.0785, 0.0463], ["O", "4c", 0.3226, -0.0085, 0.4992], ["O", "4c", 0.4981, 0.2499, 0.2489]], "relaxed_in": "r²SCAN+U (U = 2.5 eV on Fe)", "starting_structure": "a measured one from the Crystallography Open Database"}, "values": {"electron_mass_mₑ": 1.4, "electron_masses_by_direction_mₑ": {"along c": 0.91, "along b": 0.93, "along a": 24}, "electron_density_of_states_mass_mₑ": 3.1, "effective_density_of_conduction_states_at_300_K_per_cm3": 1.4e+20, "distance_to_the_next_conduction_band_of_its_spin_eV": 0.0, "hole_mass_mₑ": 0.7, "hole_masses_by_direction_mₑ": {"along c": 0.41, "along b": 0.55, "along a": "over 50"}, "hole_density_of_states_mass_mₑ": 1.5, "effective_density_of_valence_states_at_300_K_per_cm3": 4.4e+19, "distance_to_the_next_valence_band_of_its_spin_eV": 0.0}, "ground_state": {"method": "r²SCAN+U", "program": "dft", "energy_above_hull_meV_per_atom": 5, "magnetic_order": "antiferromagnetic"}, "notes_on_the_results": {"notes": ["Holes: 0.41 mₑ along c, 0.55 along b and over 20000 along a, with a harmonic mean of 0.70. Their density-of-states mass, with all bands and valleys, is 1.46 mₑ. Two bands of one spin meet at the edge, to within 5 meV.", "The magnetic cell is twice as large as the crystal's primitive cell. That folds the bands, so the next band can be the same one, brought from another wavevector.", "The remaining notes are on the crystal's structure and ground state.", "The ground state's band edges weren't searched for again with spin–orbit coupling, so its gap with that may be too wide."]}, "run_times": {"this_property": ["r²SCAN+U single point with band energies, 10 runs (48 atoms, 50 k-points, spin-polarised): from 72 s (bands at 2 k-points) to 8.2 min (bands at 160 k-points) on 16 vCPUs (AMD EPYC), summing to 58 min.", "BoltzTraP2, band interpolation and Boltzmann transport (48 atoms, 22 bands, 490 irreducible k-points): 11 s on 4 vCPUs (AMD EPYC).", "Together these used 15 vCPU-hours."]}}